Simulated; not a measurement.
{"formula": "HfZrGe2O8", "space_group": "I-4m2", "property": "dielectric response", "method": {"name": "r²SCAN perturbation theory, at 0 K", "program": "dft", "known_error": "In our tests against measurements, in r²SCAN, electronic permittivities under 5, in transition metals' compounds, were typically 10% off (4 crystals), and static ones under 20 were 4% off (85, mostly measured at room temperature)."}, "notes": ["The indices and the reflectance, at normal incidence, hold well below the gap and above the vibrations, and the polarisability is by Clausius and Mossotti's relation. A single permittivity is a mean over directions, and the single index and the reflectance follow from the mean electronic permittivity. The principal indices are listed lowest first, and the birefringence is their spread.", "Tensors have x along a and y in the plane of a and b, and a Born tensor is that of the atom at its site's listed position, with a row for each direction of the field. An element's sites are numbered in the structure's order.", "The listed frequencies are harmonic, at Γ and transverse, with each degenerate set given once. Stability away from Γ wasn't calculated.", "The static permittivity is for a cell that keeps its shape, so it leaves out any part from a piezoelectric strain.", "The values leave out spin–orbit coupling.", "The remaining notes are on the crystal's structure and ground state.", "The gap in r²SCAN is typically 20 to 30% too narrow, by our tests."], "structure": {"cell": {"a": 6.692, "c": 6.266}, "sites": [["Hf", "2a", 0, 0, 0], ["Zr", "2c", 0, 0.5, 0.25], ["Ge", "2b", 0, 0, 0.5], ["Ge", "2d", 0, 0.5, 0.75], ["O", "8i", 0.1867, 0, 0.6937], ["O", "8i", 0.3117, 0, 0.0579]], "relaxed_in": "r²SCAN", "starting_structure": "a calculated one from the Alexandria database"}, "values": {"static_permittivity": 14.1, "electronic_permittivity": 4.08, "ionic_permittivity": 9.98, "refractive_index": 2.02, "principal_refractive_indices": [1.987, 1.987, 2.085], "birefringence": 0.098, "reflectance_below_the_gap": 0.114, "electronic_polarisability_Å3_per_formula_unit": 17.0, "static_permittivity_tensor": [[14.5, 0, 0], [0, 14.5, 0], [0, 0, 13.1]], "electronic_permittivity_tensor": [[3.95, 0, 0], [0, 3.95, 0], [0, 0, 4.35]], "born_charges_e": [{"site": "Hf", "mean": 5.28, "tensor": [[5.55, 0, 0], [0, 5.55, 0], [0, 0, 4.74]]}, {"site": "Zr", "mean": 5.32, "tensor": [[5.59, 0, 0], [0, 5.59, 0], [0, 0, 4.79]]}, {"site": "Ge1", "mean": 3.63, "tensor": [[3.3, 0, 0], [0, 3.3, 0], [0, 0, 4.28]]}, {"site": "Ge2", "mean": 3.57, "tensor": [[3.21, 0, 0], [0, 3.21, 0], [0, 0, 4.3]]}, {"site": "O1", "mean": -2.24, "tensor": [[-3.29, 0, -0.39], [0, -1.18, 0], [-0.21, 0, -2.25]]}, {"site": "O2", "mean": -2.21, "tensor": [[-3.18, 0, -0.34], [0, -1.17, 0], [-0.2, 0, -2.28]]}], "infrared_active_frequencies_cm-1": [145, 159, 185, 231, 265, 272, 298, 301, 355, 430, 435, 524, 712, 789, 823, 884], "permittivity_that_each_adds": [0.07, 0.09, 0.2, 3.01, 2.19, 1.88, 0.23, 0.22, 0.36, 0.0, 0.52, 0.0, 0.99, 0.0, 0.21, 0.0], "other_optical_frequencies_cm-1": [112, 206, 218, 363, 387, 531, 883, 915], "highest_polar_longitudinal_frequency_cm-1": 901}, "ground_state": {"method": "r²SCAN", "program": "dft", "energy_above_hull_meV_per_atom": 21, "magnetic_order": "none"}, "notes_on_the_results": {"notes": ["Of the 9.98 that the ions add to the mean permittivity, 3.01 comes from the vibration at 231 cm⁻¹ (kinetic energy 34% O, 26% Ge, 23% Hf and 18% Zr), 2.19 from that at 265 cm⁻¹ (64% O and 35% Ge) and 1.88 from that at 272 cm⁻¹ (40% O, 31% Zr, 18% Ge and 11% Hf). The lowest vibration that adds 0.1 or more is at 185 cm⁻¹ (78% O and 14% Hf), and adds 0.20. The polar vibrations' mean frequency, weighted by what each adds and taken over inverse squares, is 271 cm⁻¹.", "The lowest optical vibration's kinetic energy is 100% O, and the highest one's 100% O."]}, "run_times": {"this_property": ["r²SCAN DFPT Γ-point phonons, permittivity and Born charges with their ground state (12 atoms, 4×4×4 k-mesh, further k-points of its own for the field's response): 21 s on 16 vCPUs (AMD EPYC)."]}}